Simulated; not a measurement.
{"what": "The passage of one Cr atom through monolayer 1H-WSe₂ with two neighbouring empty Se columns.", "series": ["Metals through monolayer 1H-WSe₂ with two neighbouring empty Se columns (the metal changes)", "Cr through openings in monolayer 1H-WSe₂ (the opening changes)"], "method": "Plane-wave PAW DFT in our DFT code, with a smooth cutoff about 480 eV, Gaussian smearing of 0.01 eV, a dipole correction and a search for lower electronic states at each minimum and top. Structures, and every value that names no other method, are from r²SCAN+rVV10 on Γ alone, at its own lattice constant. The values of HSE06+rVV10, rev-vdW-DF2, RPBE are single points at those structures, and not their own minima or saddles. HSE06's rVV10 has our DFT code's own fitted damping. RPBE has no dispersion. Each value under energies includes the change that r²SCAN+rVV10 gave on a Γ-centred 3×3 k-mesh. The periodic cell is neutral, with one guest, and the sheet free-standing, with no substrate, metal film or field. Energies are static, with no zero-point or thermal terms, and with collinear spin and no spin–orbit coupling.", "search": "The learned potential PET-MAD-S 1.6 proposed the structures: it dropped the atom on up to ten spots of each face (or of one, where they're alike) and put it at 16 random places in the sheet, all within 3.1 Å of the defect's middle, and relaxed 14 ways through, of which 3 had their minima relaxed in DFT. The minima and tops given here were then relaxed in r²SCAN+rVV10, with every atom free and the cell fixed, the tops by a climbing elastic band. The atom was also dropped into the widest channel, and straight over the potential's best landing, in r²SCAN+rVV10 itself. The path is the lowest over all those hops, which may be joined through copies by symmetry. Hops that looked far lower than the highest weren't climbed. No path was tried on which the atom stays behind in place of one of the sheet's, so a lower route may exist.", "lab_check": "The barriers are unchecked, as we found no measured one for a metal's passage through a known opening. Against related measurements, mostly on supported sheets or bulk crystals, r²SCAN+rVV10 missed two of our marks. Taking a top under the free atom's energy plus 0.3 eV as passable, it gave 4 of 5 reported outcomes (3 of them inferred with DFT's help), but not the only one that was blocked, Au at bilayer silica. For K on graphene it gave a binding 46% (0.46 eV) stronger, and a height just over 7% lower, than those on graphite, against marks of 25% and 7%. It met our marks on 6 bond lengths in graphene's holes (1.2% off on average; 4 are EXAFS fits of N-doped carbon powders) and on adatoms' sites and magnetism (5 of 6 right, but not Co's site).", "known_errors": "The search can miss a lower path or minimum. A second one, with other random starts and twice the effort, moved 5 of 58 random cases' barriers by over 0.1 eV: one down by 0.4 eV (53%), and four up by 8 to 14%. Another learned potential led DFT to a barrier over 0.1 eV lower in 2 of 27 (by 4 to 5%), and to such a deeper minimum in 1 of 28 (by 7% of its binding). Cells about twice as large moved 10 barriers by 0.05 eV on average (1.5% of their mean, but 45% of the smallest), and their binding energies by up to 7%, though the cases that depend most on the k-mesh weren't among them. In 4 cases VASP, on the same structures, differed by up to 0.02 eV in the barrier (at most 8%) and up to 0.13 eV in the binding energy (29% of that one).", "definitions": "A minimum counts if the guest has pulled none of the sheet's atoms from its place and lies within 3.9 Å of the defect's axis, or else only where no other was found. A landing is the lowest such one that an atom dropped from that side relaxed into, which can lie within the sheet, or at which the proposed paths stopped at over 2.2 Å from the middle on that side, if the way from there has the same top. A barrier is the path's top over that landing, so it leaves out the energy to get away again afterwards. The binding energy is the free atom's and the empty sheet's, less that of the deepest minimum that counts, which needn't lie on the path. A height is over the sheet's middle plane, as that lies about the atom. The solid metal is antiferromagnetic bcc Cr.", "empty_sheet": {"cell": "W27Se50", "unstrained_lattice_constant_A": 3.299, "faces_are_alike": true, "widest_straight_channel_radius_to_the_nuclei_A": 1.65, "cell_moment_muB": {"r²SCAN+rVV10": 0.0, "HSE06+rVV10": 0.0, "rev-vdW-DF2": 0.0, "RPBE": 0.0}, "highest_filled_and_lowest_empty_level_from_the_upper_vacuum_eV": {"r²SCAN+rVV10": [-5.37, -4.51], "HSE06+rVV10": [-5.61, -4.37]}, "about": "This is the lowest form that was found from starts near the plain cut. One whose atoms have hopped to other sites could be lower.", "largest_move_as_the_opening_relaxed_A": 0.38}, "free_atom_moment_muB": {"r²SCAN+rVV10": 6.0, "HSE06+rVV10": 6.0, "rev-vdW-DF2": 6.0, "RPBE": 6.0}, "outcome": "In r²SCAN+rVV10 the cell's moment is 4 μB at the upper landing and 2 at the top, so the barrier assumes that the spin changes freely on the way. In r²SCAN+rVV10 the opening holds the atom 2.0 eV more tightly than the perfect sheet does, so getting away costs more than passing.", "energies": {"barrier_from_above_eV": {"r²SCAN+rVV10": 1.29, "HSE06+rVV10": 1.9, "rev-vdW-DF2": 0.66, "RPBE": 1.04}, "binding_energy_eV": {"r²SCAN+rVV10": 2.87, "HSE06+rVV10": 2.92, "rev-vdW-DF2": 2.84, "RPBE": 2.22}, "top_over_the_free_atom_eV": {"r²SCAN+rVV10": -1.58, "HSE06+rVV10": -1.02, "rev-vdW-DF2": -2.18, "RPBE": -1.18}, "deepest_minimum_over_the_solid_metal_eV": {"r²SCAN+rVV10": 0.88}, "top_over_the_solid_metal_eV": {"r²SCAN+rVV10": 2.16}, "deepest_minimum_over_an_adatom_on_the_perfect_sheet_eV": {"r²SCAN+rVV10": -1.99, "HSE06+rVV10": -2.17, "rev-vdW-DF2": -1.95, "RPBE": -1.82}, "top_over_an_adatom_on_the_perfect_sheet_eV": {"r²SCAN+rVV10": -0.7, "HSE06+rVV10": -0.27, "rev-vdW-DF2": -1.29, "RPBE": -0.78}}, "agreement": {"barrier_from_above": "The 4 functionals span 1.24 eV (96% of r²SCAN+rVV10's value), and agree on the sign.", "binding_energy": "The 4 functionals span 0.70 eV (24% of r²SCAN+rVV10's value), and agree on the sign.", "top_over_the_free_atom": "The 4 functionals span 1.16 eV (73% of r²SCAN+rVV10's value), and agree on the sign."}, "rates": {"about": "log₁₀ of the passages a second of an atom at the upper landing, by Arrhenius's law with an assumed, and not calculated, attempt frequency of 10¹³ per second. It leaves out getting away on the far side, and the atom's leaving by easier ways.", "at_100_C": {"r²SCAN+rVV10": -4.4, "HSE06+rVV10": -12.7, "rev-vdW-DF2": 4.1, "RPBE": -1.0, "spread_in_decades": 16.7}, "at_400_C": {"r²SCAN+rVV10": 3.3, "HSE06+rVV10": -1.2, "rev-vdW-DF2": 8.1, "RPBE": 5.2, "spread_in_decades": 9.3}}, "landing_from_above": {"height_A": 2.04, "nearest_neighbours_A": {"W": [2.67, 2.74, 2.83], "Se": [2.68]}, "guest_hirshfeld_moment_muB": 4.04, "guest_bader_charge_e": 0.69, "largest_move_of_a_sheet_atom_A": 0.32, "cell_moment_muB": {"r²SCAN+rVV10": 4.0, "HSE06+rVV10": 4.0, "rev-vdW-DF2": 4.0, "RPBE": 4.0}, "highest_filled_and_lowest_empty_level_from_the_upper_vacuum_eV": {"r²SCAN+rVV10": [-5.09, -4.39], "HSE06+rVV10": [-5.37, -4.26]}}, "top_of_the_path": {"height_A": 0.61, "nearest_neighbours_A": {"W": [2.27, 2.36, 2.59, 2.74], "Se": [2.59, 2.62]}, "guest_hirshfeld_moment_muB": 1.98, "guest_bader_charge_e": 0.38, "sheet_bonds_opened": ["W–W from 2.80 to 3.42 Å"], "largest_move_of_a_sheet_atom_A": 0.8, "cell_moment_muB": {"r²SCAN+rVV10": 2.0, "HSE06+rVV10": 2.0, "rev-vdW-DF2": 0.0, "RPBE": 0.0}, "highest_filled_and_lowest_empty_level_from_the_upper_vacuum_eV": {"r²SCAN+rVV10": [-5.3, -4.9], "HSE06+rVV10": [-5.52, -4.71]}, "energy_of_bending_the_sheet_alone_eV": 2.18}, "path": {"about": "From above to below, in r²SCAN+rVV10, without the finer mesh. Energies count from the landing from above, and the images' include the smearing's entropy.", "steps": [{"minimum_eV": 0.0, "height_A": 2.04, "nearest_neighbours_A": {"W": [2.67, 2.74, 2.83], "Se": [2.68]}}, {"hop": "climbed", "top_eV": 1.25, "images_height_A": [2.04, 1.73, 1.14, 0.61, 0.21, 0.0], "images_eV": [0.0, 0.2, 0.8, 1.25, 0.86, 0.8], "images_cell_moment_muB": [4.0, 4.0, 2.0, 2.0, 0.0, 0.0]}, {"minimum_eV": 0.8, "height_A": 0.0, "nearest_neighbours_A": {"W": [2.27, 2.27, 2.64, 2.7], "Se": [2.65, 2.65]}}, {"hop": "a copy of another by symmetry", "top_eV": 1.25, "images_height_A": [-0.0, -0.21, -0.61, -1.14, -1.73, -2.04], "images_eV": [0.8, 0.86, 1.25, 0.8, 0.2, 0.0], "images_cell_moment_muB": [0.0, 0.0, 2.0, 2.0, 4.0, 4.0]}, {"minimum_eV": 0.0, "height_A": -2.04, "nearest_neighbours_A": {"W": [2.67, 2.74, 2.83], "Se": [2.68]}}], "crosses_this_far_from_the_axis_A": 1.9}, "structures": {"about": "Cartesian positions in Å, from r²SCAN+rVV10, of the guest and of 24 of the sheet's atoms about its way.", "cell": [[14.846, 8.572, 0.0], [-14.846, 8.572, 0.0], [0.0, 0.0, 17.0]], "empty": ["W 4.07 -3.30 0.00", "W 2.13 -0.62 0.00", "Se 3.93 -1.40 1.64", "Se 3.93 -1.40 -1.64", "Se -3.95 1.44 1.66", "Se -3.95 1.44 -1.66", "W -0.66 -0.38 0.00", "W -2.23 2.23 0.00", "W 0.53 2.15 0.00", "Se 2.18 1.26 1.67", "Se 2.18 1.26 -1.67", "Se 0.76 4.10 1.64", "Se 0.76 4.10 -1.64", "W 3.99 2.30 0.00", "W -2.34 -3.18 0.00", "Se -0.73 -4.14 1.66", "Se -0.73 -4.14 -1.66", "W 0.82 -3.04 0.00", "Se 2.39 -4.18 1.64", "Se 2.39 -4.18 -1.64", "Se -4.03 -4.21 1.64", "W -3.93 -0.43 0.00", "Se -2.17 -1.25 1.72", "Se -2.17 -1.25 -1.72"], "landing_from_above": ["Cr 0.42 -1.18 2.03", "W 4.10 -3.32 0.00", "W 2.22 -0.68 0.02", "Se 4.00 -1.43 1.66", "Se 3.98 -1.42 -1.65", "Se -3.99 1.45 1.64", "Se -3.99 1.45 -1.68", "W -0.81 -0.11 -0.09", "W -2.26 2.26 -0.02", "W 0.54 2.21 0.03", "Se 2.21 1.25 1.69", "Se 2.17 1.25 -1.64", "Se 0.76 4.14 1.68", "Se 0.77 4.12 -1.63", "W 3.99 2.29 0.01", "W -2.36 -3.21 -0.01", "Se -0.72 -4.12 1.66", "Se -0.72 -4.14 -1.65", "W 0.91 -3.10 0.00", "Se 2.44 -4.22 1.66", "Se 2.44 -4.22 -1.66", "Se -4.04 -4.21 1.64", "W -4.00 -0.43 -0.02", "Se -2.23 -1.23 1.66", "Se -2.27 -1.29 -1.71"], "top_of_the_path": ["Cr -0.10 -1.80 0.65", "W 4.11 -3.39 -0.03", "W 2.20 -0.78 0.05", "Se 3.96 -1.49 1.66", "Se 3.93 -1.46 -1.66", "Se -4.08 1.51 1.66", "Se -4.05 1.48 -1.66", "W -1.04 0.30 0.15", "W -2.42 2.43 0.01", "W 0.53 2.37 0.03", "Se 2.17 1.25 1.63", "Se 2.13 1.22 -1.58", "Se 0.76 4.22 1.69", "Se 0.75 4.19 -1.67", "W 3.96 2.28 0.00", "W -2.38 -3.19 0.05", "Se -0.67 -4.14 1.70", "Se -0.74 -4.20 -1.65", "W 1.14 -3.57 -0.06", "Se 2.60 -4.43 1.71", "Se 2.62 -4.41 -1.83", "Se -4.04 -4.21 1.68", "W -4.04 -0.41 0.02", "Se -2.29 -1.11 1.84", "Se -2.15 -1.15 -1.57"]}, "run_times": ["relaxation with r²SCAN+rVV10 in our DFT code (3 atoms): 8 s on 8 vCPUs (AMD EPYC).", "starting structures, relaxed by the learned potential PET-MAD-S 1.6 (77 atoms): 65 s on 4 vCPUs (AMD EPYC).", "r²SCAN+rVV10 relaxations in our DFT code, with searches for lower electronic states, 24 runs (77 to 78 atoms): 145 to 2,412 s each on 16 vCPUs (AMD EPYC, AMD EPYC 9755, AMD EPYC 9R45, Intel Xeon, Intel Xeon 6975P-C).", "a search for resting places and paths, by the learned potential PET-MAD-S 1.6 (78 atoms): 1,011 s on 8 vCPUs (Intel Xeon).", "r²SCAN+rVV10 climbing elastic band in our DFT code, with a search for lower electronic states at its top, 3 runs (78 atoms): 1,833 to 2,762 s each on 16 vCPUs (AMD EPYC, Intel Xeon).", "single points in our DFT code, with searches for lower electronic states, by r²SCAN+rVV10, rev-vdW-DF2, RPBE, 4 runs (1 to 78 atoms): 35 to 4,771 s each on 16 vCPUs (AMD EPYC, Intel Xeon).", "HSE06+rVV10 single point in our DFT code, started from r²SCAN+rVV10's, with searches for lower electronic states, 2 runs (78 atoms): 54 to 72 s each on one H100.", "single points in our DFT code, with searches for lower electronic states, by r²SCAN+rVV10 (77 atoms): 867 s on 16 vCPUs (Intel Xeon).", "HSE06+rVV10 single point in our DFT code, started from r²SCAN+rVV10's, with searches for lower electronic states, 2 runs (1 to 77 atoms): 17 to 45 s each on one H200.", "r²SCAN+rVV10 relaxation of the solid metal in our DFT code (2 atoms): 10 s on 8 vCPUs (AMD EPYC)."]}